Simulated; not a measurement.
{"series": "ScCl2* → ScCl* + Cl*, on the clean faces of conductors", "what_changes": "the face", "about": "These values are gathered from the members' own records, and the series may have further members that aren't given here. A pair of members is compared in the methods that have both. The methods disagree on it if two put it in opposite orders, each by more than any stated margin, and it's otherwise too close to tell if one is within that margin. Signs are counted likewise. A percentage is null where the mean size is within the margin. Agreement between methods doesn't show that they're right.", "quantities": [{"quantity": "the reaction's energy, in eV", "methods_and_checks": ["Plane-wave PAW DFT. rev-vdW-DF2 made the structures and vibrations, from starts that learned potentials proposed, and r²SCAN+rVV10, optB88-vdW and RPBE are single points on those structures. optB88-vdW is close kin to rev-vdW-DF2, so their agreement shows little, and RPBE has no dispersion, so it binds large fragments too weakly. A star marks what is adsorbed. Each fragment is alone in its cell on a clean face, where a film that grows is crowded and rough. Energies are electronic, with no zero-point energy unless they say so. Against 9 binding energies of H, O and small molecules on Ru, Rh and Ir, derived from measurements, the mean absolute error was 0.33 eV (29% of the mean size) in rev-vdW-DF2, 0.49 (43%) in r²SCAN+rVV10, 0.33 (29%) in optB88-vdW and 0.29 (25%) in RPBE. In rev-vdW-DF2, all of them were too strong. RPBE's error is mostly that of NH₃ and two alkanes, which it binds too weakly or not at all. In rev-vdW-DF2, 7 differences between them of over 0.2 eV (0.61 on average) were 25% off, and 100% had the right sign. So rev-vdW-DF2 missed our pass mark (0.2 eV and 25%, with differences under 50% off and 85% right in sign). Trends between faces are barely tested. No measured case had a halogen, a precursor or a large ligand, or was on Mo or a compound. In all 26 whole reactions that were checked against tabulated enthalpies (of metal halides, carbonyls and RuO₄), all four methods put the way from the gaseous precursor to the film too far uphill, by a mean 1.6 to 1.9 eV a molecule (47% to 57% of the mean size). Their spread doesn't show this error, and how it's shared among the steps is unknown."], "members": [{"member": "Al₃Sc(111)", "rev-vdW-DF2": 0.86, "r²SCAN+rVV10": 0.91, "optB88-vdW": 0.89, "RPBE": 0.91}, {"member": "ScSi(010)", "rev-vdW-DF2": 0.8, "r²SCAN+rVV10": 0.85, "optB88-vdW": 0.8, "RPBE": 0.77}], "agreement": {"margin": 0.05, "all methods but RPBE": {"on_each_member's_sign": {"agree": 2, "disagree": 0}, "on_each_pair's_order": {"agree": 1, "disagree": 0}}, "all methods": {"on_each_member's_sign": {"agree": 2, "disagree": 0}, "on_each_pair's_order": {"agree": 1, "disagree": 0}}, "r²SCAN+rVV10 against rev-vdW-DF2": {"on_each_member's_sign": {"agree": 2, "disagree": 0}, "on_each_pair's_order": {"agree": 1, "disagree": 0}, "mean_difference": 0.05, "mean_absolute_difference_as_percent_of_the_mean_size": 6.0, "mean_absolute_difference_in_changes_between_members_as_percent_of_their_mean_size": 0.0}, "optB88-vdW against rev-vdW-DF2": {"on_each_member's_sign": {"agree": 2, "disagree": 0}, "on_each_pair's_order": {"agree": 1, "disagree": 0}, "mean_difference": 0.015, "mean_absolute_difference_as_percent_of_the_mean_size": 1.8, "mean_absolute_difference_in_changes_between_members_as_percent_of_their_mean_size": 50.0}, "RPBE against rev-vdW-DF2": {"on_each_member's_sign": {"agree": 2, "disagree": 0}, "on_each_pair's_order": {"agree": 1, "disagree": 0}, "mean_difference": 0.01, "mean_absolute_difference_as_percent_of_the_mean_size": 4.8, "mean_absolute_difference_in_changes_between_members_as_percent_of_their_mean_size": 133.3}}}, {"quantity": "the barrier, as the rise from the reactants to the highest of them, the top and the products, in eV", "methods_and_checks": ["Plane-wave PAW DFT. rev-vdW-DF2 made the structures and vibrations, from starts that learned potentials proposed, and r²SCAN+rVV10, optB88-vdW and RPBE are single points on those structures. optB88-vdW is close kin to rev-vdW-DF2, so their agreement shows little, and RPBE has no dispersion, so it binds large fragments too weakly. A star marks what is adsorbed. Each fragment is alone in its cell on a clean face, where a film that grows is crowded and rough. Energies are electronic, with no zero-point energy unless they say so. Against 15 barriers of small molecules on Ru, Rh, Ir and NiAl, derived from measurements (three are those of functionals that match molecular beams, one of them RPBE), the mean absolute error was 0.41 eV (46% of the mean size) in rev-vdW-DF2, 0.50 (55%) in r²SCAN+rVV10, 0.35 (39%) in optB88-vdW and 0.16 (18%) in RPBE. On average rev-vdW-DF2 put the 7 from the gas 0.56 eV (77%) too low, the 5 splittings on the surface 0.29 eV (31%) too low and the 3 recombinations 0.28 eV (22%) too high. In rev-vdW-DF2, 29 differences between them of over 0.2 eV (0.87 on average) were 58% off, and 86% had the right sign. So rev-vdW-DF2 missed our pass mark (0.2 eV and 25%, with differences under 50% off and 85% right in sign). RPBE met it. Trends between faces are barely tested. No measured case had a halogen, a precursor or a large ligand, or was on Mo or a silicide. In all 26 whole reactions that were checked against tabulated enthalpies (of metal halides, carbonyls and RuO₄), all four methods put the way from the gaseous precursor to the film too far uphill, by a mean 1.6 to 1.9 eV a molecule (47% to 57% of the mean size). Their spread doesn't show this error, and how it's shared among the steps is unknown."], "members": [{"member": "Al₃Sc(111)", "rev-vdW-DF2": 0.86, "r²SCAN+rVV10": 0.93, "optB88-vdW": 0.89, "RPBE": 0.91}, {"member": "ScSi(010)", "note": "In DFT a rough band between a minimum of the reactants and one of the products showed no saddle above both, so the top is the highest minimum on it.", "rev-vdW-DF2": 0.93, "r²SCAN+rVV10": 0.99, "optB88-vdW": 0.93, "RPBE": 0.93}], "agreement": {"margin": 0.05, "all methods but RPBE": {"on_each_member's_sign": {"agree": 2, "disagree": 0}, "on_each_pair's_order": {"agree": 0, "disagree": 0, "too_close_to_tell": 1}}, "all methods": {"on_each_member's_sign": {"agree": 2, "disagree": 0}, "on_each_pair's_order": {"agree": 0, "disagree": 0, "too_close_to_tell": 1}}, "r²SCAN+rVV10 against rev-vdW-DF2": {"on_each_member's_sign": {"agree": 2, "disagree": 0}, "on_each_pair's_order": {"agree": 1, "disagree": 0}, "mean_difference": 0.065, "mean_absolute_difference_as_percent_of_the_mean_size": 7.3, "mean_absolute_difference_in_changes_between_members_as_percent_of_their_mean_size": 14.3}, "optB88-vdW against rev-vdW-DF2": {"on_each_member's_sign": {"agree": 2, "disagree": 0}, "on_each_pair's_order": {"agree": 0, "disagree": 0, "too_close_to_tell": 1}, "mean_difference": 0.015, "mean_absolute_difference_as_percent_of_the_mean_size": 1.7, "mean_absolute_difference_in_changes_between_members_as_percent_of_their_mean_size": 42.9}, "RPBE against rev-vdW-DF2": {"on_each_member's_sign": {"agree": 2, "disagree": 0}, "on_each_pair's_order": {"agree": 0, "disagree": 0, "too_close_to_tell": 1}, "mean_difference": 0.025, "mean_absolute_difference_as_percent_of_the_mean_size": 2.8, "mean_absolute_difference_in_changes_between_members_as_percent_of_their_mean_size": 71.4}}}]}